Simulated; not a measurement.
{"formula": "Y3BBi", "space_group": "Cmmm", "property": "plasma frequency and Fermi velocity", "method": {"name": "r²SCAN+rVV10", "program": "The DFT code and BoltzTraP2 26.3.1", "known_error": "In our tests on 28 metals, its plasma frequencies missed the measured ones by 13% in the median and were mostly too high, most of all in the magnets Fe and FeSn, at 1.7 and 2.6 times the measured."}, "notes": ["BoltzTraP2 interpolated the bands from 364 irreducible k-points. The sums over the Fermi surface are at 300 K, without spin–orbit coupling. The plasma frequency is Drude's, unscreened. All electrons are taken to have one mean free path λ, which isn't calculated. Correlations that make electrons heavier are left out.", "These are the figures of the magnetic order that is given, and can change much with that order."], "caution": "The crystal's structure or ground state is in some doubt; see the notes after the results.", "values": {"plasma_frequency_eV": 2.18, "rms_fermi_velocity_1e5_m_per_s": 3.34, "resistivity_times_mean_free_path_1e-16_ohm_m2": 36.5, "lowest_plasma_frequency_eV": 2.03, "highest_plasma_frequency_eV": 2.42, "resistivity_times_mean_free_path_along_best_axis_1e-16_ohm_m2": 29.5, "resistivity_times_mean_free_path_along_worst_axis_1e-16_ohm_m2": 41.7, "spin_polarisation_of_current_percent": 14}, "structure": {"cell": {"a": 6.97, "b": 14.783, "c": 4.99}, "sites": [["Y", "4e", 0.25, 0.25, 0], ["Y", "4g", 0.2494, 0, 0], ["Y", "4j", 0, 0.1295, 0.5], ["B", "4i", 0, 0.125, 0], ["Bi", "4j", 0, 0.361, 0.5]], "relaxed_in": "r²SCAN+rVV10", "starting_structure": "a calculated one from the Open Quantum Materials Database"}, "ground_state": {"method": "r²SCAN+rVV10", "program": "dft", "energy_above_hull_meV_per_atom": 101, "magnetic_order": "ferromagnetic", "kind_of_order_is_decided_in_this_method": false}, "notes_on_the_results": {"notes": ["The plasma frequency is 2.42 eV along c, 2.08 along b and 2.03 along a, with a root mean square of 2.18.", "The resistivity times λ is 29.5 × 10⁻¹⁶ Ω m² along c, 41.3 along b and 41.7 along a, with a harmonic mean of 36.5.", "The mean plasma frequency is 1.65 eV for the majority spin and 1.43 eV for the minority spin, which add in squares. In these sums the two spins have 0.22 and 0.20 states per eV and atom, with root-mean-square velocities of 3.51 and 3.15 × 10⁵ m/s. With one relaxation time, the current's spin polarisation is 14%, in favour of the majority spin.", "The remaining notes are on the crystal's structure and ground state.", "The magnetic order is undecided, since a rougher run with opposed spins, which are slight within the atomic spheres, ended near or below parallel spins and wasn't followed up. DFT often gives a metal weak moments that the real one lacks, so this one's may not be real."]}, "run_times": {"this_property": ["r²SCAN+rVV10 single point with band energies, 5 runs (10 atoms, 360 k-points, spin-polarised): from 15 s (bands at 150 k-points) to 50 s (bands at 364 k-points) on 16 vCPUs, summing to 2.3 min.", "BoltzTraP2, band interpolation and Boltzmann transport, 3 runs (10 atoms, 13 bands): from 3 s (56 irreducible k-points) to 5 s (364 irreducible k-points) on 4 vCPUs (AMD EPYC), summing to 12 s.", "Together these used 37 vCPU-minutes."]}}